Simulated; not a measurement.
{"material": "amorphous Zn₀.₉Ga₀.₁O₀.₇₆N₀.₁₉ on GaN", "family": "amorphous insulators on GaN and silicon carbide", "design": {"channel": "GaN", "host": "Zn", "guest": "Ga", "share": 0.1, "nitrogen": 0.2}, "what": "one periodic stack of amorphous Zn₀.₉Ga₀.₁O₀.₇₆N₀.₁₉ and GaN(0001), with two interfaces", "formula": "Ga128Zn70H18N136O67", "method": "Quenched from the melt with the learned potential PET-MAD, and partly relaxed in r²SCAN with the channel's inner planes held. The barriers use this stack's line-up, HSE06 edges for the channel, and dielectric-dependent PBE0 edges for the vibrating glass. The channel is two mirrored halves, whose backs are capped with hydrogen and face each other across a gap.", "check_against_measurements": {"summary": "Barriers for holes were compared with 18 photoemission values from three groups, mostly of simple oxides on GaN. A change of insulator within one group's values was 0.63 eV off, against 1.03 eV for predicting no change, but among the metal oxides alone it was hardly better than predicting no change. Barriers for electrons failed the same check (1.6 eV off, no better than no change), and oxynitrides, the interface's own dipole and the other properties are unchecked.", "properties": {"barrier for holes": {"bar": "missed, with an error in a change of 0.63 eV, where 0.5 was allowed and predicting no change gives 1.03", "least_change_taken_as_resolved": "0.65 eV"}}, "failed": {"barrier for electrons": "an error in a change of 1.63 eV, against a bar of 0.50 and 1.60 for predicting no change"}}, "known_limit": "Against 12 measured cases on GaN and SiC, ten of this method's conduction edges were within about 0.8 eV, as often high as low. MgO's was about 3 eV too low, and that of an oxide of Al and Ti 1.5 eV too high. So a change in the barrier for electrons between insulators was no better than predicting none.", "caveats": ["By our own rule, a cell is partly crystallised if its cations' strongest Bragg peak is over half a perfect crystal's. Glassy ones have 0.15 to 0.4 of it, and some lie between.", "The hybrid's gaps of these glasses can miss those of real films by about 2 eV either way. Silica's is 9.9 eV against a measured 8.9 (Afanas'ev and Stesmans, 2000), and MgO's barriers on GaN are 2.3 eV for holes and 0.1 for electrons, against a measured 1.2 and 2.8 (Supardan and colleagues, 2019)."], "against_photoemission": "This very pair wasn't compared. In the check's ZnO on GaN, the barrier for holes is 0.71 eV below one group's measured value. Nitrogen moves the valence edge, and this design may miss by another amount.", "quench_ps": 15.3, "partly_crystallised": false, "strongest_bragg_peak_of_the_cations": 0.218, "barriers_ev": {"electrons": -0.727, "holes": -0.184}, "r2scan_gap_at_one_k_point_ev": 1.004, "largest_force_left_ev_angstrom": 0.158, "structure_from_learned_potential": {"lattice_angstrom": [[9.567, 5.524, 0.0], [-9.567, 5.524, 0.0], [0.0, 0.0, 48.939]], "sites_fractional": [["Ga", 0.9949, 0.5016, 0.5733], ["Ga", 0.1636, 0.8323, 0.5727], ["Ga", 0.9985, 0.9974, 0.5724], ["Ga", 0.1643, 0.335, 0.5709], ["Ga", 0.3314, 0.6664, 0.5717], ["Ga", 0.3318, 0.1672, 0.5702], ["Ga", 0.4974, 0.5002, 0.5737], ["Ga", 0.6647, 0.8365, 0.5746], ["Ga", 0.496, 0.0002, 0.5726], ["Ga", 0.6628, 0.3273, 0.5737], ["Ga", 0.8299, 0.6663, 0.5735], ["Ga", 0.8334, 0.1648, 0.5716], ["N", 0.163, 0.6656, 0.5599], ["N", 0.3297, 0.9981, 0.5593], ["N", 0.1632, 0.1661, 0.5594], ["N", 0.3328, 0.5006, 0.5595], ["N", 0.4995, 0.8356, 0.5603], ["N", 0.5017, 0.3355, 0.5602], ["N", 0.6647, 0.669, 0.5611], ["N", 0.8323, 0.9975, 0.5598], ["N", 0.6645, 0.1638, 0.5602], ["N", 0.826, 0.4977, 0.5607], ["N", 0.997, 0.8301, 0.5602], ["N", 0.9971, 0.3354, 0.5596], ["Ga", 0.166, 0.6663, 0.5201], ["Ga", 0.3329, 0.9991, 0.5196], ["Ga", 0.1657, 0.1663, 0.5196], ["Ga", 0.3339, 0.5003, 0.5198], ["Ga", 0.5007, 0.8339, 0.5202], ["Ga", 0.5012, 0.3347, 0.5201], ["Ga", 0.6666, 0.6673, 0.5208], ["Ga", 0.8329, 0.999, 0.5201], ["Ga", 0.6663, 0.1665, 0.52], ["Ga", 0.8323, 0.4997, 0.5205], ["Ga", 0.9996, 0.8326, 0.5201], ["Ga", 0.9996, 0.334, 0.5199], ["N", 0.0, 0.5, 0.5072], ["N", 0.1667, 0.8333, 0.5072], ["N", 0.0, 0.0, 0.5072], ["N", 0.1667, 0.3333, 0.5072], ["N", 0.3333, 0.6667, 0.5072], ["N", 0.3333, 0.1667, 0.5072], ["N", 0.5, 0.5, 0.5072], ["N", 0.6667, 0.8333, 0.5072], ["N", 0.5, 0.0, 0.5072], ["N", 0.6667, 0.3333, 0.5072], ["N", 0.8333, 0.6667, 0.5072], ["N", 0.8333, 0.1667, 0.5072], ["Ga", 0.0, 0.5, 0.4672], ["Ga", 0.1667, 0.8333, 0.4672], ["Ga", 0.0, 0.0, 0.4672], ["Ga", 0.1667, 0.3333, 0.4672], ["Ga", 0.3333, 0.6667, 0.4672], ["Ga", 0.3333, 0.1667, 0.4672], ["Ga", 0.5, 0.5, 0.4672], ["Ga", 0.6667, 0.8333, 0.4672], ["Ga", 0.5, 0.0, 0.4672], ["Ga", 0.6667, 0.3333, 0.4672], ["Ga", 0.8333, 0.6667, 0.4672], ["Ga", 0.8333, 0.1667, 0.4672], ["N", 0.1667, 0.6667, 0.4541], ["N", 0.3333, 1.0, 0.4541], ["N", 0.1667, 0.1667, 0.4541], ["N", 0.3333, 0.5, 0.4541], ["N", 0.5, 0.8333, 0.4541], ["N", 0.5, 0.3333, 0.4541], ["N", 0.6667, 0.6667, 0.4541], ["N", 0.8333, 1.0, 0.4541], ["N", 0.6667, 0.1667, 0.4541], ["N", 0.8333, 0.5, 0.4541], ["N", 0.0, 0.8333, 0.4541], ["N", 1.0, 0.3333, 0.4541], ["Ga", 0.1667, 0.6667, 0.4141], ["Ga", 0.3333, 1.0, 0.4141], ["Ga", 0.1667, 0.1667, 0.4141], ["Ga", 0.3333, 0.5, 0.4141], ["Ga", 0.5, 0.8333, 0.4141], ["Ga", 0.5, 0.3333, 0.4141], ["Ga", 0.6667, 0.6667, 0.4141], ["Ga", 0.8333, 1.0, 0.4141], ["Ga", 0.6667, 0.1667, 0.4141], ["Ga", 0.8333, 0.5, 0.4141], ["Ga", 0.0, 0.8333, 0.4141], ["Ga", 1.0, 0.3333, 0.4141], ["N", 0.0, 0.5, 0.401], ["N", 0.1667, 0.8333, 0.401], ["N", 0.0, 0.0, 0.401], ["N", 0.1667, 0.3333, 0.401], ["N", 0.3333, 0.6667, 0.401], ["N", 0.3333, 0.1667, 0.401], ["N", 0.5, 0.5, 0.401], ["N", 0.6667, 0.8333, 0.401], ["N", 0.5, 0.0, 0.401], ["N", 0.6667, 0.3333, 0.401], ["N", 0.8333, 0.6667, 0.401], ["N", 0.8333, 0.1667, 0.401], ["Ga", 0.0, 0.5, 0.361], ["Ga", 0.1667, 0.8333, 0.361], ["Ga", 0.0, 0.0, 0.361], ["Ga", 0.1667, 0.3333, 0.361], ["Ga", 0.3333, 0.6667, 0.361], ["Ga", 0.3333, 0.1667, 0.361], ["Ga", 0.5, 0.5, 0.361], ["Ga", 0.6667, 0.8333, 0.361], ["Ga", 0.5, 0.0, 0.361], ["Ga", 0.6667, 0.3333, 0.361], ["Ga", 0.8333, 0.6667, 0.361], ["Ga", 0.8333, 0.1667, 0.361], ["N", 0.1667, 0.6667, 0.348], ["N", 0.3333, 1.0, 0.348], ["N", 0.1667, 0.1667, 0.348], ["N", 0.3333, 0.5, 0.348], ["N", 0.5, 0.8333, 0.348], ["N", 0.5, 0.3333, 0.348], ["N", 0.6667, 0.6667, 0.348], ["N", 0.8333, 1.0, 0.348], ["N", 0.6667, 0.1667, 0.348], ["N", 0.8333, 0.5, 0.348], ["N", 0.0, 0.8333, 0.348], ["N", 1.0, 0.3333, 0.348], ["H", 0.3333, 1.0, 0.3271], ["H", 0.1667, 0.1667, 0.3271], ["H", 0.3333, 0.5, 0.3271], ["H", 0.5, 0.8333, 0.3271], ["H", 0.6667, 0.6667, 0.3271], ["H", 0.6667, 0.1667, 0.3271], ["H", 0.8333, 0.5, 0.3271], ["H", 0.0, 0.8333, 0.3271], ["H", 1.0, 0.3333, 0.3271], ["Ga", 0.9949, 0.4962, 0.9992], ["Ga", 0.1608, 0.8272, 0.9998], ["Ga", 0.9994, 0.9994, 0.0005], ["Ga", 0.1648, 0.3323, 0.0006], ["Ga", 0.3323, 0.6657, 0.9995], ["Ga", 0.3315, 0.1657, 0.0009], ["Ga", 0.501, 0.4998, 0.0009], ["Ga", 0.6636, 0.8325, 0.9999], ["Ga", 0.4939, 0.9962, 0.9978], ["Ga", 0.6669, 0.332, 0.0], ["Ga", 0.8315, 0.6671, 0.0022], ["Ga", 0.8309, 0.1663, 0.9981], ["N", 0.1622, 0.6624, 0.0126], ["N", 0.3273, 0.9963, 0.0125], ["N", 0.1651, 0.166, 0.0131], ["N", 0.3326, 0.4975, 0.0131], ["N", 0.4971, 0.8331, 0.0133], ["N", 0.4988, 0.332, 0.013], ["N", 0.664, 0.6658, 0.014], ["N", 0.8331, 0.0013, 0.0123], ["N", 0.6643, 0.1637, 0.0122], ["N", 0.8319, 0.4987, 0.0133], ["N", 0.9995, 0.834, 0.0136], ["N", 0.9968, 0.3311, 0.0123], ["Ga", 0.1663, 0.666, 0.0527], ["Ga", 0.3332, 0.9992, 0.0527], ["Ga", 0.1666, 0.1667, 0.0532], ["Ga", 0.3334, 0.5001, 0.053], ["Ga", 0.4997, 0.8337, 0.0527], ["Ga", 0.5002, 0.3333, 0.0531], ["Ga", 0.6661, 0.667, 0.0535], ["Ga", 0.8331, 0.0004, 0.0526], ["Ga", 0.6663, 0.1655, 0.0523], ["Ga", 0.8334, 0.4995, 0.0531], ["Ga", 0.0007, 0.8339, 0.0534], ["Ga", 0.9991, 0.3328, 0.0526], ["N", 0.0, 0.5, 0.0661], ["N", 0.1667, 0.8333, 0.0661], ["N", 0.0, 0.0, 0.0661], ["N", 0.1667, 0.3333, 0.0661], ["N", 0.3333, 0.6667, 0.0661], ["N", 0.3333, 0.1667, 0.0661], ["N", 0.5, 0.5, 0.0661], ["N", 0.6667, 0.8333, 0.0661], ["N", 0.5, 0.0, 0.0661], ["N", 0.6667, 0.3333, 0.0661], ["N", 0.8333, 0.6667, 0.0661], ["N", 0.8333, 0.1667, 0.0661], ["Ga", 0.0, 0.5, 0.1061], ["Ga", 0.1667, 0.8333, 0.1061], ["Ga", 0.0, 0.0, 0.1061], ["Ga", 0.1667, 0.3333, 0.1061], ["Ga", 0.3333, 0.6667, 0.1061], ["Ga", 0.3333, 0.1667, 0.1061], ["Ga", 0.5, 0.5, 0.1061], ["Ga", 0.6667, 0.8333, 0.1061], ["Ga", 0.5, 0.0, 0.1061], ["Ga", 0.6667, 0.3333, 0.1061], ["Ga", 0.8333, 0.6667, 0.1061], ["Ga", 0.8333, 0.1667, 0.1061], ["N", 0.1667, 0.6667, 0.1192], ["N", 0.3333, 1.0, 0.1192], ["N", 0.1667, 0.1667, 0.1192], ["N", 0.3333, 0.5, 0.1192], ["N", 0.5, 0.8333, 0.1192], ["N", 0.5, 0.3333, 0.1192], ["N", 0.6667, 0.6667, 0.1192], ["N", 0.8333, 1.0, 0.1192], ["N", 0.6667, 0.1667, 0.1192], ["N", 0.8333, 0.5, 0.1192], ["N", 0.0, 0.8333, 0.1192], ["N", 1.0, 0.3333, 0.1192], ["Ga", 0.1667, 0.6667, 0.1592], ["Ga", 0.3333, 1.0, 0.1592], ["Ga", 0.1667, 0.1667, 0.1592], ["Ga", 0.3333, 0.5, 0.1592], ["Ga", 0.5, 0.8333, 0.1592], ["Ga", 0.5, 0.3333, 0.1592], ["Ga", 0.6667, 0.6667, 0.1592], ["Ga", 0.8333, 1.0, 0.1592], ["Ga", 0.6667, 0.1667, 0.1592], ["Ga", 0.8333, 0.5, 0.1592], ["Ga", 0.0, 0.8333, 0.1592], ["Ga", 1.0, 0.3333, 0.1592], ["N", 0.0, 0.5, 0.1723], ["N", 0.1667, 0.8333, 0.1723], ["N", 0.0, 0.0, 0.1723], ["N", 0.1667, 0.3333, 0.1723], ["N", 0.3333, 0.6667, 0.1723], ["N", 0.3333, 0.1667, 0.1723], ["N", 0.5, 0.5, 0.1723], ["N", 0.6667, 0.8333, 0.1723], ["N", 0.5, 0.0, 0.1723], ["N", 0.6667, 0.3333, 0.1723], ["N", 0.8333, 0.6667, 0.1723], ["N", 0.8333, 0.1667, 0.1723], ["Ga", 0.0, 0.5, 0.2123], ["Ga", 0.1667, 0.8333, 0.2123], ["Ga", 0.0, 0.0, 0.2123], ["Ga", 0.1667, 0.3333, 0.2123], ["Ga", 0.3333, 0.6667, 0.2123], ["Ga", 0.3333, 0.1667, 0.2123], ["Ga", 0.5, 0.5, 0.2123], ["Ga", 0.6667, 0.8333, 0.2123], ["Ga", 0.5, 0.0, 0.2123], ["Ga", 0.6667, 0.3333, 0.2123], ["Ga", 0.8333, 0.6667, 0.2123], ["Ga", 0.8333, 0.1667, 0.2123], ["N", 0.1667, 0.6667, 0.2254], ["N", 0.3333, 1.0, 0.2254], ["N", 0.1667, 0.1667, 0.2254], ["N", 0.3333, 0.5, 0.2254], ["N", 0.5, 0.8333, 0.2254], ["N", 0.5, 0.3333, 0.2254], ["N", 0.6667, 0.6667, 0.2254], ["N", 0.8333, 1.0, 0.2254], ["N", 0.6667, 0.1667, 0.2254], ["N", 0.8333, 0.5, 0.2254], ["N", 0.0, 0.8333, 0.2254], ["N", 1.0, 0.3333, 0.2254], ["H", 0.3333, 1.0, 0.2462], ["H", 0.1667, 0.1667, 0.2462], ["H", 0.3333, 0.5, 0.2462], ["H", 0.5, 0.8333, 0.2462], ["H", 0.6667, 0.6667, 0.2462], ["H", 0.6667, 0.1667, 0.2462], ["H", 0.8333, 0.5, 0.2462], ["H", 0.0, 0.8333, 0.2462], ["H", 1.0, 0.3333, 0.2462], ["Zn", 0.4356, 0.4007, 0.7382], ["O", 0.0773, 0.4411, 0.9116], ["N", 0.1985, 0.1188, 0.7142], ["Zn", 0.4388, 0.9896, 0.6822], ["Zn", 0.8054, 0.8449, 0.6874], ["Zn", 0.9027, 0.4089, 0.8357], ["O", 0.6637, 0.7604, 0.8107], ["Zn", 0.2438, 0.8869, 0.8814], ["O", 0.1506, 0.2917, 0.8113], ["O", 0.0087, 0.9917, 0.6107], ["O", 0.1097, 0.3394, 0.7087], ["Zn", 0.0071, 0.351, 0.6236], ["O", 0.165, 0.3392, 0.6089], ["Ga", 0.4658, 0.1637, 0.6276], ["Zn", 0.754, 0.6436, 0.7471], ["O", 0.6363, 0.623, 0.8655], ["Zn", 0.0627, 0.7228, 0.8339], ["O", 0.7471, 0.2635, 0.7055], ["Zn", 0.703, 0.5528, 0.8356], ["Zn", 0.0349, 0.001, 0.9012], ["O", 0.8967, 0.0322, 0.6673], ["N", 0.2775, 0.7728, 0.905], ["O", 0.2137, 0.0182, 0.9052], ["Ga", 0.3487, 0.2001, 0.894], ["Zn", 0.5672, 0.0067, 0.7435], ["O", 0.1657, 0.8285, 0.6111], ["O", 0.7863, 0.9946, 0.8553], ["Ga", 0.8143, 0.9557, 0.7503], ["N", 0.6633, 0.8282, 0.9612], ["O", 0.8475, 0.1594, 0.6092], ["Zn", 0.3325, 0.5094, 0.6272], ["Zn", 0.9716, 0.6431, 0.9438], ["O", 0.354, 0.6119, 0.8003], ["Zn", 0.3196, 0.0942, 0.7406], ["Zn", 0.8616, 0.8222, 0.8056], ["O", 0.8872, 0.6675, 0.8183], ["N", 0.9995, 0.1498, 0.9037], ["O", 0.0785, 0.5618, 0.8489], ["Zn", 0.0081, 0.826, 0.6311], ["O", 0.7828, 0.2461, 0.8961], ["O", 0.7026, 0.1681, 0.7638], ["Zn", 0.7007, 0.3157, 0.7403], ["Zn", 0.5777, 0.1023, 0.8998], ["Zn", 0.3515, 0.0206, 0.7994], ["N", 0.3331, 0.659, 0.961], ["O", 0.676, 0.8496, 0.6129], ["O", 0.5145, 0.436, 0.8147], ["O", 0.6099, 0.9503, 0.907], ["Zn", 0.1726, 0.171, 0.6229], ["Zn", 0.4493, 0.5186, 0.8838], ["Zn", 0.6169, 0.2714, 0.6807], ["Zn", 0.5235, 0.8078, 0.7971], ["O", 0.4506, 0.4321, 0.6975], ["O", 0.1626, 0.3271, 0.9619], ["Zn", 0.7578, 0.4054, 0.891], ["Zn", 0.2445, 0.7659, 0.7296], ["N", 0.4499, 0.7621, 0.8556], ["N", 0.0682, 0.739, 0.7416], ["Zn", 0.3376, 0.2304, 0.685], ["O", 0.8998, 0.2898, 0.6581], ["O", 0.988, 0.4878, 0.9606], ["Zn", 0.6398, 0.5532, 0.6839], ["O", 0.5336, 0.2067, 0.806], ["O", 0.6355, 0.7139, 0.6637], ["O", 0.3297, 0.1719, 0.9618], ["Zn", 0.807, 0.487, 0.628], ["Zn", 0.9412, 0.1308, 0.8274], ["O", 0.5479, 0.0911, 0.8592], ["Zn", 0.9845, 0.7134, 0.7033], ["O", 0.3382, 0.2045, 0.8554], ["O", 0.3338, 0.6779, 0.6093], ["O", 0.9991, 0.8354, 0.6699], ["O", 0.7893, 0.6807, 0.7082], ["Zn", 0.1696, 0.5047, 0.9469], ["Zn", 0.6852, 0.5027, 0.9457], ["O", 0.3311, 0.3443, 0.9076], ["Zn", 0.5721, 0.3623, 0.7828], ["O", 0.7282, 0.401, 0.8514], ["O", 0.2627, 0.3525, 0.7558], ["Zn", 0.7645, 0.6664, 0.8951], ["Ga", 0.6562, 0.141, 0.8014], ["O", 0.7354, 0.4604, 0.665], ["Zn", 0.9163, 0.2567, 0.7731], ["O", 0.6656, 0.3371, 0.9623], ["Zn", 0.5003, 0.7109, 0.7383], ["O", 0.238, 0.4905, 0.6605], ["Zn", 0.5333, 0.2488, 0.8449], ["O", 0.8348, 0.1646, 0.9587], ["O", 0.6501, 0.292, 0.613], ["Ga", 0.4491, 0.7832, 0.894], ["Zn", 0.8047, 0.0082, 0.8956], ["Zn", 0.3223, 0.8198, 0.9451], ["O", 0.8486, 0.8531, 0.9079], ["N", 0.9719, 0.1255, 0.7597], ["O", 0.514, 0.2301, 0.9082], ["Zn", 0.662, 0.6708, 0.6262], ["O", 0.4943, 0.5158, 0.6112], ["Zn", 0.0664, 0.476, 0.7268], ["Zn", 0.4206, 0.9094, 0.8431], ["Zn", 0.1254, 0.1405, 0.7864], ["N", 0.833, 0.2258, 0.8188], ["O", 0.754, 0.9486, 0.7145], ["O", 0.0103, 0.0, 0.9614], ["Zn", 0.1732, 0.031, 0.837], ["Zn", 0.8293, 0.8349, 0.9482], ["O", 0.5085, 0.505, 0.9608], ["O", 0.4063, 0.9635, 0.7223], ["Zn", 0.2113, 0.6405, 0.6743], ["Zn", 0.1324, 0.599, 0.889], ["Zn", 0.8523, 0.0013, 0.629], ["Zn", 0.6401, 0.7979, 0.8495], ["O", 0.7595, 0.4832, 0.7632], ["Zn", 0.31, 0.4885, 0.6978], ["O", 0.1439, 0.8134, 0.9604], ["Zn", 0.1414, 0.3271, 0.891], ["O", 0.6273, 0.0281, 0.6636], ["O", 0.3434, 0.6644, 0.7168], ["Zn", 0.0681, 0.2792, 0.6709], ["N", 0.0373, 0.4511, 0.7655], ["O", 0.5561, 0.588, 0.7542], ["O", 0.8293, 0.6658, 0.6125], ["N", 0.8226, 0.5576, 0.9147], ["O", 0.4941, 0.9605, 0.8028], ["O", 0.4703, 0.002, 0.6113], ["N", 0.2275, 0.0433, 0.7772], ["O", 0.9668, 0.4892, 0.6106], ["Ga", 0.3216, 0.8258, 0.6235], ["Zn", 0.7859, 0.1038, 0.6902], ["Zn", 0.9672, 0.5769, 0.7659], ["Zn", 0.8913, 0.4296, 0.6816], ["O", 0.8339, 0.6745, 0.9647], ["Zn", 0.3185, 0.3493, 0.8323], ["O", 0.3344, 0.1755, 0.6076], ["Zn", 0.5641, 0.8353, 0.654], ["O", 0.1827, 0.2015, 0.6603], ["Zn", 0.7475, 0.1492, 0.858], ["Ga", 0.1216, 0.214, 0.7337], ["O", 0.4891, 0.6565, 0.9113], ["Zn", 0.0039, 0.1615, 0.9437], ["Zn", 0.1964, 0.4467, 0.7823], ["Zn", 0.6455, 0.9857, 0.9489], ["O", 0.3626, 0.8125, 0.6595], ["Zn", 0.5153, 0.5813, 0.7936], ["Zn", 0.7181, 0.1656, 0.6348], ["O", 0.8666, 0.8283, 0.7641], ["Zn", 0.0728, 0.883, 0.7623], ["N", 0.2301, 0.8951, 0.8415], ["Zn", 0.2875, 0.5985, 0.8397], ["N", 0.0523, 0.5827, 0.6956], ["O", 0.5035, 0.2718, 0.7455], ["N", 0.4808, 0.9956, 0.959], ["O", 0.6154, 0.8759, 0.7603], ["Ga", 0.4998, 0.6704, 0.949], ["Zn", 0.8848, 0.3258, 0.932], ["O", 0.2765, 0.4437, 0.862], ["Zn", 0.0786, 0.023, 0.6833], ["Zn", 0.3347, 0.3413, 0.9474], ["Zn", 0.5057, 0.1729, 0.9486], ["Zn", 0.179, 0.9943, 0.9483], ["N", 0.441, 0.1526, 0.6653], ["O", 0.0076, 0.0033, 0.8201]]}, "structure_after_r2scan": {"lattice_angstrom": [[9.567, 5.524, 0.0], [-9.567, 5.524, 0.0], [0.0, 0.0, 48.939]], "sites_fractional": [["Ga", 0.9952, 0.4998, 0.5744], ["Ga", 0.1644, 0.8315, 0.5729], ["Ga", 0.0009, 0.9976, 0.5726], ["Ga", 0.1631, 0.3338, 0.5723], ["Ga", 0.3316, 0.6663, 0.5719], ["Ga", 0.3331, 0.1676, 0.5708], ["Ga", 0.4985, 0.5004, 0.574], ["Ga", 0.6674, 0.8366, 0.574], ["Ga", 0.4964, 0.0001, 0.5718], ["Ga", 0.6627, 0.3307, 0.5732], ["Ga", 0.8309, 0.6668, 0.5746], ["Ga", 0.8314, 0.1629, 0.5728], ["N", 0.1626, 0.664, 0.56], ["N", 0.3304, 0.9982, 0.5593], ["N", 0.1647, 0.167, 0.5598], ["N", 0.3317, 0.4994, 0.56], ["N", 0.5007, 0.8352, 0.5602], ["N", 0.5001, 0.3359, 0.5597], ["N", 0.6661, 0.669, 0.561], ["N", 0.8347, 0.9988, 0.5599], ["N", 0.665, 0.1649, 0.5602], ["N", 0.8288, 0.4998, 0.5609], ["N", 0.9979, 0.8299, 0.5603], ["N", 0.9955, 0.333, 0.5603], ["Ga", 0.1656, 0.6659, 0.5203], ["Ga", 0.3328, 0.9993, 0.5197], ["Ga", 0.166, 0.1668, 0.5199], ["Ga", 0.3335, 0.4998, 0.5202], ["Ga", 0.5007, 0.8337, 0.5202], ["Ga", 0.5007, 0.3346, 0.5201], ["Ga", 0.6669, 0.667, 0.5209], ["Ga", 0.8334, 0.9997, 0.5202], ["Ga", 0.6668, 0.1668, 0.5201], ["Ga", 0.8329, 0.5004, 0.5207], ["Ga", 0.9994, 0.8324, 0.5203], ["Ga", 0.9994, 0.3337, 0.5204], ["N", 0.0, 0.5, 0.5072], ["N", 0.1667, 0.8333, 0.5072], ["N", 0.0, 0.0, 0.5072], ["N", 0.1667, 0.3333, 0.5072], ["N", 0.3333, 0.6667, 0.5072], ["N", 0.3333, 0.1667, 0.5072], ["N", 0.5, 0.5, 0.5072], ["N", 0.6667, 0.8333, 0.5072], ["N", 0.5, 0.0, 0.5072], ["N", 0.6667, 0.3333, 0.5072], ["N", 0.8333, 0.6667, 0.5072], ["N", 0.8333, 0.1667, 0.5072], ["Ga", 0.0, 0.5, 0.4672], ["Ga", 0.1667, 0.8333, 0.4672], ["Ga", 0.0, 0.0, 0.4672], ["Ga", 0.1667, 0.3333, 0.4672], ["Ga", 0.3333, 0.6667, 0.4672], ["Ga", 0.3333, 0.1667, 0.4672], ["Ga", 0.5, 0.5, 0.4672], ["Ga", 0.6667, 0.8333, 0.4672], ["Ga", 0.5, 0.0, 0.4672], ["Ga", 0.6667, 0.3333, 0.4672], ["Ga", 0.8333, 0.6667, 0.4672], ["Ga", 0.8333, 0.1667, 0.4672], ["N", 0.1667, 0.6667, 0.4541], ["N", 0.3333, 1.0, 0.4541], ["N", 0.1667, 0.1667, 0.4541], ["N", 0.3333, 0.5, 0.4541], ["N", 0.5, 0.8333, 0.4541], ["N", 0.5, 0.3333, 0.4541], ["N", 0.6667, 0.6667, 0.4541], ["N", 0.8333, 1.0, 0.4541], ["N", 0.6667, 0.1667, 0.4541], ["N", 0.8333, 0.5, 0.4541], ["N", 0.0, 0.8333, 0.4541], ["N", 1.0, 0.3333, 0.4541], ["Ga", 0.1667, 0.6667, 0.4141], ["Ga", 0.3333, 1.0, 0.4141], ["Ga", 0.1667, 0.1667, 0.4141], ["Ga", 0.3333, 0.5, 0.4141], ["Ga", 0.5, 0.8333, 0.4141], ["Ga", 0.5, 0.3333, 0.4141], ["Ga", 0.6667, 0.6667, 0.4141], ["Ga", 0.8333, 1.0, 0.4141], ["Ga", 0.6667, 0.1667, 0.4141], ["Ga", 0.8333, 0.5, 0.4141], ["Ga", 0.0, 0.8333, 0.4141], ["Ga", 1.0, 0.3333, 0.4141], ["N", 0.0, 0.5, 0.401], ["N", 0.1667, 0.8333, 0.401], ["N", 0.0, 0.0, 0.401], ["N", 0.1667, 0.3333, 0.401], ["N", 0.3333, 0.6667, 0.401], ["N", 0.3333, 0.1667, 0.401], ["N", 0.5, 0.5, 0.401], ["N", 0.6667, 0.8333, 0.401], ["N", 0.5, 0.0, 0.401], ["N", 0.6667, 0.3333, 0.401], ["N", 0.8333, 0.6667, 0.401], ["N", 0.8333, 0.1667, 0.401], ["Ga", 0.0, 0.5, 0.361], ["Ga", 0.1667, 0.8333, 0.361], ["Ga", 0.0, 0.0, 0.361], ["Ga", 0.1667, 0.3333, 0.361], ["Ga", 0.3333, 0.6667, 0.361], ["Ga", 0.3333, 0.1667, 0.361], ["Ga", 0.5, 0.5, 0.361], ["Ga", 0.6667, 0.8333, 0.361], ["Ga", 0.5, 0.0, 0.361], ["Ga", 0.6667, 0.3333, 0.361], ["Ga", 0.8333, 0.6667, 0.361], ["Ga", 0.8333, 0.1667, 0.361], ["N", 0.1667, 0.6667, 0.348], ["N", 0.3333, 1.0, 0.348], ["N", 0.1667, 0.1667, 0.348], ["N", 0.3333, 0.5, 0.348], ["N", 0.5, 0.8333, 0.348], ["N", 0.5, 0.3333, 0.348], ["N", 0.6667, 0.6667, 0.348], ["N", 0.8333, 1.0, 0.348], ["N", 0.6667, 0.1667, 0.348], ["N", 0.8333, 0.5, 0.348], ["N", 0.0, 0.8333, 0.348], ["N", 1.0, 0.3333, 0.348], ["H", 0.3333, 1.0, 0.3271], ["H", 0.1667, 0.1667, 0.3271], ["H", 0.3333, 0.5, 0.3271], ["H", 0.5, 0.8333, 0.3271], ["H", 0.6667, 0.6667, 0.3271], ["H", 0.6667, 0.1667, 0.3271], ["H", 0.8333, 0.5, 0.3271], ["H", 0.0, 0.8333, 0.3271], ["H", 1.0, 0.3333, 0.3271], ["Ga", 0.9995, 0.4986, 0.9992], ["Ga", 0.1654, 0.8301, 0.9998], ["Ga", 0.0039, 0.0017, 0.0006], ["Ga", 0.1698, 0.3351, 0.0007], ["Ga", 0.3371, 0.6683, 0.9999], ["Ga", 0.3355, 0.1681, 0.001], ["Ga", 0.5054, 0.5021, 0.0009], ["Ga", 0.6687, 0.8354, 0.0002], ["Ga", 0.4992, 0.9992, 0.9983], ["Ga", 0.6709, 0.3349, 0.0003], ["Ga", 0.8353, 0.6692, 0.0021], ["Ga", 0.836, 0.1693, 0.9982], ["N", 0.1666, 0.665, 0.0127], ["N", 0.3315, 0.9988, 0.0127], ["N", 0.1692, 0.1684, 0.0134], ["N", 0.3371, 0.4999, 0.0134], ["N", 0.5019, 0.8358, 0.0136], ["N", 0.5026, 0.3343, 0.0133], ["N", 0.6681, 0.6679, 0.0141], ["N", 0.8378, 0.0042, 0.0126], ["N", 0.6693, 0.1667, 0.0124], ["N", 0.8364, 0.5014, 0.0135], ["N", 0.0035, 0.836, 0.0137], ["N", 0.0015, 0.3337, 0.0126], ["Ga", 0.1666, 0.6664, 0.0526], ["Ga", 0.3334, 0.9994, 0.0527], ["Ga", 0.1669, 0.1669, 0.0532], ["Ga", 0.334, 0.5003, 0.053], ["Ga", 0.5002, 0.834, 0.0528], ["Ga", 0.5005, 0.3337, 0.0531], ["Ga", 0.6665, 0.6671, 0.0534], ["Ga", 0.8337, 0.0009, 0.0526], ["Ga", 0.667, 0.166, 0.0523], ["Ga", 0.8339, 0.4999, 0.0531], ["Ga", 0.001, 0.8341, 0.0533], ["Ga", 0.9995, 0.3331, 0.0526], ["N", 0.0, 0.5, 0.0661], ["N", 0.1667, 0.8333, 0.0661], ["N", 0.0, 0.0, 0.0661], ["N", 0.1667, 0.3333, 0.0661], ["N", 0.3333, 0.6667, 0.0661], ["N", 0.3333, 0.1667, 0.0661], ["N", 0.5, 0.5, 0.0661], ["N", 0.6667, 0.8333, 0.0661], ["N", 0.5, 0.0, 0.0661], ["N", 0.6667, 0.3333, 0.0661], ["N", 0.8333, 0.6667, 0.0661], ["N", 0.8333, 0.1667, 0.0661], ["Ga", 0.0, 0.5, 0.1061], ["Ga", 0.1667, 0.8333, 0.1061], ["Ga", 0.0, 0.0, 0.1061], ["Ga", 0.1667, 0.3333, 0.1061], ["Ga", 0.3333, 0.6667, 0.1061], ["Ga", 0.3333, 0.1667, 0.1061], ["Ga", 0.5, 0.5, 0.1061], ["Ga", 0.6667, 0.8333, 0.1061], ["Ga", 0.5, 0.0, 0.1061], ["Ga", 0.6667, 0.3333, 0.1061], ["Ga", 0.8333, 0.6667, 0.1061], ["Ga", 0.8333, 0.1667, 0.1061], ["N", 0.1667, 0.6667, 0.1192], ["N", 0.3333, 1.0, 0.1192], ["N", 0.1667, 0.1667, 0.1192], ["N", 0.3333, 0.5, 0.1192], ["N", 0.5, 0.8333, 0.1192], ["N", 0.5, 0.3333, 0.1192], ["N", 0.6667, 0.6667, 0.1192], ["N", 0.8333, 1.0, 0.1192], ["N", 0.6667, 0.1667, 0.1192], ["N", 0.8333, 0.5, 0.1192], ["N", 0.0, 0.8333, 0.1192], ["N", 1.0, 0.3333, 0.1192], ["Ga", 0.1667, 0.6667, 0.1592], ["Ga", 0.3333, 1.0, 0.1592], ["Ga", 0.1667, 0.1667, 0.1592], ["Ga", 0.3333, 0.5, 0.1592], ["Ga", 0.5, 0.8333, 0.1592], ["Ga", 0.5, 0.3333, 0.1592], ["Ga", 0.6667, 0.6667, 0.1592], ["Ga", 0.8333, 1.0, 0.1592], ["Ga", 0.6667, 0.1667, 0.1592], ["Ga", 0.8333, 0.5, 0.1592], ["Ga", 0.0, 0.8333, 0.1592], ["Ga", 1.0, 0.3333, 0.1592], ["N", 0.0, 0.5, 0.1723], ["N", 0.1667, 0.8333, 0.1723], ["N", 0.0, 0.0, 0.1723], ["N", 0.1667, 0.3333, 0.1723], ["N", 0.3333, 0.6667, 0.1723], ["N", 0.3333, 0.1667, 0.1723], ["N", 0.5, 0.5, 0.1723], ["N", 0.6667, 0.8333, 0.1723], ["N", 0.5, 0.0, 0.1723], ["N", 0.6667, 0.3333, 0.1723], ["N", 0.8333, 0.6667, 0.1723], ["N", 0.8333, 0.1667, 0.1723], ["Ga", 0.0, 0.5, 0.2123], ["Ga", 0.1667, 0.8333, 0.2123], ["Ga", 0.0, 0.0, 0.2123], ["Ga", 0.1667, 0.3333, 0.2123], ["Ga", 0.3333, 0.6667, 0.2123], ["Ga", 0.3333, 0.1667, 0.2123], ["Ga", 0.5, 0.5, 0.2123], ["Ga", 0.6667, 0.8333, 0.2123], ["Ga", 0.5, 0.0, 0.2123], ["Ga", 0.6667, 0.3333, 0.2123], ["Ga", 0.8333, 0.6667, 0.2123], ["Ga", 0.8333, 0.1667, 0.2123], ["N", 0.1667, 0.6667, 0.2254], ["N", 0.3333, 1.0, 0.2254], ["N", 0.1667, 0.1667, 0.2254], ["N", 0.3333, 0.5, 0.2254], ["N", 0.5, 0.8333, 0.2254], ["N", 0.5, 0.3333, 0.2254], ["N", 0.6667, 0.6667, 0.2254], ["N", 0.8333, 1.0, 0.2254], ["N", 0.6667, 0.1667, 0.2254], ["N", 0.8333, 0.5, 0.2254], ["N", 0.0, 0.8333, 0.2254], ["N", 1.0, 0.3333, 0.2254], ["H", 0.3333, 1.0, 0.2462], ["H", 0.1667, 0.1667, 0.2462], ["H", 0.3333, 0.5, 0.2462], ["H", 0.5, 0.8333, 0.2462], ["H", 0.6667, 0.6667, 0.2462], ["H", 0.6667, 0.1667, 0.2462], ["H", 0.8333, 0.5, 0.2462], ["H", 0.0, 0.8333, 0.2462], ["H", 1.0, 0.3333, 0.2462], ["Zn", 0.4615, 0.4101, 0.7395], ["O", 0.0927, 0.4491, 0.9116], ["N", 0.2169, 0.1193, 0.715], ["Zn", 0.4447, 0.9932, 0.6822], ["Zn", 0.808, 0.8408, 0.6898], ["Zn", 0.9274, 0.4199, 0.8347], ["O", 0.6886, 0.7717, 0.8113], ["Zn", 0.257, 0.8939, 0.8828], ["O", 0.1754, 0.3026, 0.8125], ["O", 0.0189, 0.9918, 0.6105], ["O", 0.1569, 0.3642, 0.7108], ["Zn", 0.9781, 0.3253, 0.6254], ["O", 0.1563, 0.334, 0.6104], ["Ga", 0.4821, 0.1802, 0.6275], ["Zn", 0.7812, 0.6534, 0.7483], ["O", 0.6538, 0.6308, 0.8658], ["Zn", 0.0839, 0.7327, 0.8343], ["O", 0.7537, 0.2547, 0.706], ["Zn", 0.7276, 0.5667, 0.836], ["Zn", 0.05, 0.0097, 0.8997], ["O", 0.9067, 0.0074, 0.6681], ["N", 0.2943, 0.7799, 0.9057], ["O", 0.228, 0.0278, 0.9058], ["Ga", 0.3659, 0.2085, 0.8936], ["Zn", 0.6217, 0.0262, 0.7376], ["O", 0.1708, 0.828, 0.6109], ["O", 0.8101, 0.0055, 0.8557], ["Ga", 0.842, 0.97, 0.7516], ["N", 0.6724, 0.8331, 0.9618], ["O", 0.8302, 0.1426, 0.6108], ["Zn", 0.3297, 0.5071, 0.6259], ["Zn", 0.9835, 0.6504, 0.944], ["O", 0.3816, 0.6236, 0.801], ["Zn", 0.3481, 0.1059, 0.7411], ["Zn", 0.8867, 0.8353, 0.8059], ["O", 0.9098, 0.6793, 0.8182], ["N", 0.0164, 0.1592, 0.9044], ["O", 0.1009, 0.5712, 0.8487], ["Zn", 0.0138, 0.8206, 0.632], ["O", 0.8025, 0.2561, 0.896], ["O", 0.7339, 0.1795, 0.7631], ["Zn", 0.7253, 0.3253, 0.7407], ["Zn", 0.5986, 0.1163, 0.8993], ["Zn", 0.3898, 0.038, 0.7965], ["N", 0.3437, 0.6639, 0.9616], ["O", 0.682, 0.8571, 0.6122], ["O", 0.5397, 0.4466, 0.8151], ["O", 0.6269, 0.962, 0.9075], ["Zn", 0.1792, 0.1721, 0.624], ["Zn", 0.4675, 0.5275, 0.8842], ["Zn", 0.6312, 0.2678, 0.6807], ["Zn", 0.5465, 0.819, 0.7976], ["O", 0.4746, 0.4319, 0.6987], ["O", 0.173, 0.3331, 0.9624], ["Zn", 0.788, 0.4205, 0.89], ["Zn", 0.2809, 0.7908, 0.729], ["N", 0.4719, 0.7761, 0.856], ["N", 0.1025, 0.754, 0.7415], ["Zn", 0.3546, 0.2321, 0.6858], ["O", 0.9307, 0.2789, 0.6633], ["O", 0.9978, 0.4926, 0.9609], ["Zn", 0.6629, 0.5514, 0.685], ["O", 0.5664, 0.2214, 0.8054], ["O", 0.6362, 0.7048, 0.6666], ["O", 0.3368, 0.176, 0.9623], ["Zn", 0.8057, 0.4848, 0.628], ["Zn", 0.9687, 0.1432, 0.8278], ["O", 0.5709, 0.1049, 0.8591], ["Zn", 0.009, 0.7205, 0.7041], ["O", 0.3641, 0.2168, 0.8551], ["O", 0.3354, 0.6782, 0.6093], ["O", 0.0395, 0.8381, 0.6701], ["O", 0.8108, 0.6885, 0.7088], ["Zn", 0.1809, 0.5118, 0.9468], ["Zn", 0.6964, 0.506, 0.9451], ["O", 0.3472, 0.3519, 0.9076], ["Zn", 0.6034, 0.3782, 0.7833], ["O", 0.7555, 0.4152, 0.8509], ["O", 0.2901, 0.3541, 0.7583], ["Zn", 0.7827, 0.6766, 0.8952], ["Ga", 0.6848, 0.1509, 0.8002], ["O", 0.7536, 0.4584, 0.6661], ["Zn", 0.9453, 0.27, 0.7743], ["O", 0.6711, 0.3415, 0.9629], ["Zn", 0.5519, 0.7367, 0.7374], ["O", 0.2705, 0.5081, 0.6619], ["Zn", 0.5593, 0.2627, 0.8442], ["O", 0.8456, 0.1699, 0.9591], ["O", 0.6472, 0.3122, 0.6109], ["Ga", 0.4675, 0.7948, 0.8942], ["Zn", 0.8211, 0.0205, 0.8961], ["Zn", 0.3346, 0.8257, 0.9453], ["O", 0.8647, 0.8627, 0.9081], ["N", 0.0005, 0.1387, 0.76], ["O", 0.5265, 0.2345, 0.9093], ["Zn", 0.656, 0.6772, 0.628], ["O", 0.4967, 0.5186, 0.6113], ["Zn", 0.0897, 0.482, 0.7284], ["Zn", 0.4389, 0.9224, 0.8434], ["Zn", 0.1568, 0.1574, 0.7868], ["N", 0.8593, 0.2358, 0.8187], ["O", 0.7624, 0.9607, 0.716], ["O", 0.019, 0.0038, 0.962], ["Zn", 0.2032, 0.0418, 0.8345], ["Zn", 0.8383, 0.8402, 0.948], ["O", 0.5171, 0.5093, 0.9613], ["O", 0.4396, 0.9789, 0.7223], ["Zn", 0.1994, 0.6295, 0.6726], ["Zn", 0.1531, 0.607, 0.8887], ["Zn", 0.8688, 0.9947, 0.6302], ["Zn", 0.6611, 0.8095, 0.8498], ["O", 0.7889, 0.4944, 0.7632], ["Zn", 0.3509, 0.5082, 0.6982], ["O", 0.1537, 0.8192, 0.9607], ["Zn", 0.1578, 0.3354, 0.8908], ["O", 0.6227, 0.9922, 0.6672], ["O", 0.4144, 0.7049, 0.7106], ["Zn", 0.1137, 0.3095, 0.6726], ["N", 0.0685, 0.4654, 0.7672], ["O", 0.5821, 0.5991, 0.7545], ["O", 0.8292, 0.6694, 0.6136], ["N", 0.8388, 0.5662, 0.9149], ["O", 0.5205, 0.9728, 0.8038], ["O", 0.479, 0.0004, 0.6113], ["N", 0.253, 0.0537, 0.7781], ["O", 0.9671, 0.4818, 0.6117], ["Ga", 0.3227, 0.8234, 0.6244], ["Zn", 0.8079, 0.1056, 0.686], ["Zn", 0.9991, 0.5924, 0.7659], ["Zn", 0.9021, 0.4188, 0.6831], ["O", 0.8414, 0.678, 0.9648], ["Zn", 0.344, 0.3622, 0.8333], ["O", 0.3372, 0.1702, 0.6081], ["Zn", 0.5215, 0.7891, 0.6751], ["O", 0.1978, 0.2038, 0.6613], ["Zn", 0.7678, 0.1574, 0.8571], ["Ga", 0.1507, 0.2248, 0.7343], ["O", 0.5042, 0.6654, 0.9116], ["Zn", 0.0166, 0.1667, 0.9441], ["Zn", 0.226, 0.4579, 0.7833], ["Zn", 0.6561, 0.9918, 0.9489], ["O", 0.3471, 0.811, 0.6609], ["Zn", 0.5425, 0.5936, 0.7942], ["Zn", 0.6492, 0.0164, 0.6286], ["O", 0.8932, 0.8401, 0.7639], ["Zn", 0.0983, 0.8968, 0.7617], ["N", 0.2486, 0.9025, 0.8434], ["Zn", 0.3102, 0.6118, 0.8401], ["N", 0.0587, 0.5745, 0.6977], ["O", 0.5302, 0.2825, 0.7465], ["N", 0.4911, 0.0008, 0.9597], ["O", 0.6463, 0.8922, 0.7621], ["Ga", 0.5099, 0.6749, 0.9492], ["Zn", 0.901, 0.3316, 0.9318], ["O", 0.2954, 0.455, 0.8624], ["Zn", 0.0945, 0.0217, 0.6838], ["Zn", 0.3441, 0.3458, 0.9471], ["Zn", 0.5131, 0.176, 0.9485], ["Zn", 0.1879, 0.9994, 0.9477], ["N", 0.456, 0.1565, 0.6647], ["O", 0.0321, 0.0143, 0.8201]]}, "definitions": "The barrier for holes is the channel's valence edge less the insulator's, and that for electrons is the insulator's conduction edge less the channel's. By our own rule, the glass's valence edge passes over one filled level for every 20 anions, which in oxides usually puts it 0.2 to 0.7 eV under the highest, and with nitrogen can put it further. Its conduction edge passes over up to as many empty levels that are spread over fewer than ten atoms.", "run_times": ["r²SCAN and HSE06 on the channel's crystal (4 atoms): 11 s on 16 vCPUs (Intel Xeon).", "melt, quench and vibrations of the glass with PET-MAD, 6 runs (137 atoms): 2,970 to 6,340 s each on 4 vCPUs (AMD EPYC).", "r²SCAN relaxation of the glass in the DFT code, 6 runs (137 atoms): 300 to 869 s each on 16 vCPUs (Intel Xeon).", "levels of the glass in the DFT code, once with HSE06 and twice with dielectric-dependent PBE0, 6 runs (137 atoms): 834 to 1,335 s each on 16 vCPUs (Intel Xeon).", "melt and quench of the insulator on the channel with PET-MAD, 10 runs (329 atoms): 1,541 to 2,357 s each on 16 vCPUs (AMD EPYC).", "r²SCAN relaxation of the stack in the DFT code, 10 runs (419 atoms): 474 to 959 s each on 16 vCPUs (Intel Xeon)."]}